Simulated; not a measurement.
{"formula": "Ca2CuFeO3Se", "space_group": "P4/nmm", "property": "vacancy", "of": {"defect": "Se vacancy", "charge": 0}, "method": {"name": "r²SCAN supercell, relaxed in a fixed cell", "program": "dft", "known_error": "In 25 pure metals the vacancy's energy was 0.3 eV from the measured one on average and up to 1.1 eV off, and five vacancies other than O's in compounds with a gap were 0.2 to 1.1 eV too low; no alloy or metallic compound was checked, and of magnetic compounds only two oxides, whose O vacancies were 0.3 and 0.9 eV too high."}, "notes": ["It is in an antiferromagnetic supercell of 128 atoms that repeats every 10.8 Å.", "In the compound the chemical potential of Se is at most its element's, and wherever it is lower, the vacancy costs less by as much.", "Only the neutral defect was calculated, though in a crystal with a gap a charged one may cost less.", "The remaining notes are on the crystal's structure and ground state.", "r²SCAN can choose the wrong magnetic order, or give one to a crystal that really has none."], "caution": "Some of these results are doubtful; see the notes after them.", "structure": {"origin_choice": 2, "cell": {"a": 3.835, "c": 15.341}, "sites": [["Ca", "2c", 0.25, 0.25, 0.199], ["Ca", "2c", 0.25, 0.25, 0.4158], ["Cu", "2a", 0.75, 0.25, 0], ["Fe", "2c", 0.25, 0.25, 0.6836], ["O", "2c", 0.25, 0.25, 0.5608], ["O", "4f", 0.75, 0.25, 0.2947], ["Se", "2c", 0.25, 0.25, 0.896]], "relaxed_in": "r²SCAN", "starting_structure": "a calculated one from the Open Quantum Materials Database"}, "values": {"formation_energy_with_its_atom_put_in_its_element_eV": 2.73, "the_same_with_no_atom_moved_eV": 3.34, "element_as": "trigonal Se (space group P3_121)", "change_of_net_moment_muB": 0.0}, "ground_state": {"method": "r²SCAN", "program": "dft", "energy_above_hull_meV_per_atom": 11, "magnetic_order": "antiferromagnetic"}, "notes_on_the_results": {"notes": ["Another defect let the crystal relax to a form that is 2 meV per atom lower, so the crystal is unstable at 0 K, and these numbers are for the undistorted form.", "Relaxing moves the nearest atoms: 4 Cu by 0.31 Å inwards. The distances that shorten by 0.4 Å or more, to under 3.6 Å, are 2 Cu–Cu from 3.83 to 3.39 Å.", "The crystal's gap in r²SCAN is 0.79 eV, and the vacancy leaves no level deep in it, and no free electrons or holes. Its filled levels lie in the valence band or near it, so any electrons that it frees lie that low, which doesn't rule out a deep donor.", "A learned potential (PET-OMat) finds the crystal itself ready to distort, which may be its own error, so DFT started from the undistorted crystal. Other minima weren't looked for, and one may be lower.", "The remaining notes are on the crystal's structure and ground state.", "Without a U, the gap in r²SCAN of a compound with moments on an open d shell can be several times too narrow."]}, "run_times": {"this_property": ["The learned potential PET-OMat, relaxations of a supercell with a vacancy (127 atoms, 1 defect position): 1.9 min on 16 vCPUs (AMD EPYC).", "r²SCAN relaxation in a fixed cell, 2 runs (8 k-points, spin-polarised): 2.2 min (127 atoms, 7 steps) and 4.5 min (128 atoms, 5 steps) on 16 vCPUs.", "r²SCAN single point, 4 runs (spin-polarised): from 20 s (32 atoms, 32 k-points) to 13 min (127 atoms, 36 k-points) on 16 vCPUs, summing to 16 min.", "Together these used 6.6 vCPU-hours.", "Its runs, timed or not, include those on the perfect crystal, but not any shared ones behind its element's energy."]}}